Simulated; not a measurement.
{"formula": "Sr2CuIn3", "space_group": "Fmmm", "property": "plasma frequency and Fermi velocity", "method": {"name": "r²SCAN", "program": "The DFT code and BoltzTraP2 26.3.1", "known_error": "In our tests on 28 metals, its plasma frequencies missed the measured ones by 13% in the median and were mostly too high, most of all in the magnets Fe and FeSn, at 1.7 and 2.6 times the measured."}, "notes": ["BoltzTraP2 interpolated the bands from 5680 irreducible k-points. The sums over the Fermi surface are at 300 K, without spin–orbit coupling. The plasma frequency is Drude's, unscreened. All electrons are taken to have one mean free path λ, which isn't calculated. Correlations that make electrons heavier are left out."], "caution": "The crystal's structure or ground state is in some doubt; see the notes after the results.", "structure": {"cell": {"a": 8.248, "b": 9.758, "c": 16.927}, "sites": [["Sr", "8f", 0.25, 0.25, 0.25], ["Sr", "8g", 0.2489, 0, 0], ["Cu", "8i", 0, 0, 0.1672], ["In", "8i", 0, 0, 0.3254], ["In", "16m", 0, 0.2391, 0.0875]], "relaxed_in": "r²SCAN", "starting_structure": "a guess, made by putting other elements into a known structure and scaling its cell"}, "values": {"plasma_frequency_eV": 3.85, "rms_fermi_velocity_1e5_m_per_s": 5.5, "resistivity_times_mean_free_path_1e-16_ohm_m2": 20.4, "lowest_plasma_frequency_eV": 3.47, "highest_plasma_frequency_eV": 4.47, "resistivity_times_mean_free_path_along_best_axis_1e-16_ohm_m2": 14.6, "resistivity_times_mean_free_path_along_worst_axis_1e-16_ohm_m2": 25.5}, "ground_state": {"method": "r²SCAN", "program": "dft", "energy_above_hull_meV_per_atom": 78, "magnetic_order": "none"}, "notes_on_the_results": {"notes": ["The plasma frequency is 4.47 eV along a, 3.53 along c and 3.47 along b, with a root mean square of 3.85. On their own k-mesh, these sums have 0.53 states per eV and atom at the Fermi level.", "The resistivity times λ is 14.6 × 10⁻¹⁶ Ω m² along a, 25.3 along c and 25.5 along b, with a harmonic mean of 20.4.", "The remaining notes are on the crystal's structure and ground state.", "Another structure of this formula, one from Alexandria in space group Cm, lies 28 meV per atom below the crystal."]}, "run_times": {"this_property": ["r²SCAN single point with band energies, 15 runs (12 atoms, 128 k-points): from 19 s (bands at 54 k-points) to 94 s (bands at 1,420 k-points) on 16 vCPUs (Intel Xeon), summing to 15 min.", "BoltzTraP2, band interpolation and Boltzmann transport, 5 runs (12 atoms, 7 bands): from 3 s (54 irreducible k-points) to 22 s (2,032 irreducible k-points) on 4 vCPUs (Intel Xeon), summing to 42 s.", "BoltzTraP2, band interpolation and Boltzmann transport (12 atoms, 7 bands, 5,680 irreducible k-points): 2.1 min on 32 vCPUs (AMD EPYC).", "Together these used 5.1 vCPU-hours."]}}